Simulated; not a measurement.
{"formula": "PtAuBi", "space_group": "F-43m", "property": "plasma frequency and Fermi velocity", "method": {"name": "r²SCAN", "program": "The DFT code and BoltzTraP2 26.3.1", "known_error": "In our tests on 28 metals, its plasma frequencies missed the measured ones by 13% in the median and were mostly too high, most of all in the magnets Fe and FeSn, at 1.7 and 2.6 times the measured."}, "notes": ["BoltzTraP2 interpolated the bands from 104 irreducible k-points. The sums over the Fermi surface are at 300 K, without spin–orbit coupling. The plasma frequency is Drude's, unscreened. All electrons are taken to have one mean free path λ, which isn't calculated. Correlations that make electrons heavier are left out."], "values": {"plasma_frequency_eV": 6.24, "rms_fermi_velocity_1e5_m_per_s": 9.45, "resistivity_times_mean_free_path_1e-16_ohm_m2": 11.9}, "structure": {"cell": {"a": 6.473}, "sites": [["Pt", "4a", 0, 0, 0], ["Au", "4c", 0.25, 0.25, 0.25], ["Bi", "4d", 0.75, 0.75, 0.75]], "relaxed_in": "r²SCAN", "starting_structure": "a calculated one from the Alexandria database"}, "ground_state": {"method": "r²SCAN", "program": "dft", "energy_above_hull_meV_per_atom": 96, "magnetic_order": "none"}, "notes_on_the_results": {"notes": ["On their own k-mesh, these sums have 0.38 states per eV and atom at the Fermi level."]}, "run_times": {"this_property": ["r²SCAN single point with band energies, 3 runs (3 atoms, 9×9×9 k-mesh): from 10 s (bands at 47 k-points) to 23 s (bands at 320 k-points) on 4 vCPUs (Intel Xeon), summing to 43 s.", "BoltzTraP2, band interpolation and Boltzmann transport, 2 runs (3 atoms, 2 bands): 6 s (47 irreducible k-points) and 6 s (104 irreducible k-points) on 4 vCPUs (Intel Xeon).", "Together these used 3.7 vCPU-minutes."]}}